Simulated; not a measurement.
{"formula": "Cr4Al13Si4", "space_group": "F-43m", "property": "shifts of the vibrations at Γ with pressure", "method": {"name": "harmonic modes at Γ, from force constants by displacements in r²SCAN, in cells with 2% less and more volume, with the shape and atoms relaxed, in the same magnetic order", "program": "The DFT code, with our own scripts for the modes and their slopes", "known_error": "In our only test on a metal, Sb, the slope was nearly twice the measured one, while in 14 insulators without moments, half of 62 measured slopes, all under 10 cm⁻¹ per GPa, were met within 0.4."}, "notes": ["A Grüneisen parameter is −d ln ν/d ln V, and a slope is that times the frequency over the bulk modulus, both at zero pressure and 0 K.", "In our tests, two codes' Grüneisen parameters differed by up to 0.15 for lines above 170 cm⁻¹, and mostly by up to 0.4 for those from 90 to 150, and none under 90 was compared. For a line near 90 cm⁻¹ that pressure softens fast, they were −5.9 and −4.4.", "In our tests on 20 non-magnetic metals in r²SCAN, 1.5 times the k-points along each axis changed the highest line's Grüneisen parameter by 3% or less in 18, and by 10 and 14% in the other two.", "The k-points can move a metal's low modes far: in our tests a denser mesh raised one by half in one metal, and made a large imaginary one real in another.", "The remaining notes are on the crystal's structure and ground state.", "r²SCAN puts the magnetic metals Cr, Fe and Co too low in energy beside many of their compounds, so one that has been made can seem unstable, most of all where that element is among its competing phases.", "r²SCAN can give a metal moments that are too large, or that the real one lacks, and can choose the wrong order."], "caution": "Some of these results are doubtful; see the notes after them.", "structure": {"cell": {"a": 10.839}, "sites": [["Cr", "16e", 0.342, 0.342, 0.342], ["Al", "4a", 0, 0, 0], ["Al", "24f", 0.3095, 0, 0], ["Al", "24g", 0.5584, 0.25, 0.25], ["Si", "16e", 0.1275, 0.1275, 0.1275]], "relaxed_in": "r²SCAN", "starting_structure": "a calculated one from the Materials Project"}, "values": {"highest_mode_slope_cm-1_per_GPa": 6.5, "highest_mode_gruneisen_parameter": 1.54, "least_gruneisen_parameter_of_modes_from_50_cm-1": 0.8, "modes": [{"frequency_cm-1": 145, "symmetry": "E", "allowed_in": "Raman", "gruneisen_parameter": 0.8, "slope_cm-1_per_GPa": 0.9, "kinetic_energy_and_motion": "Al 88%"}, {"frequency_cm-1": 149, "symmetry": "T1", "allowed_in": "neither Raman nor infrared", "gruneisen_parameter": 1.5, "slope_cm-1_per_GPa": 1.8, "kinetic_energy_and_motion": "Al 81%"}, {"frequency_cm-1": 174, "symmetry": "T2", "allowed_in": "Raman and infrared", "gruneisen_parameter": 1.1, "slope_cm-1_per_GPa": 1.6, "kinetic_energy_and_motion": "Al 68%, Si 16%, Cr 16%"}, {"frequency_cm-1": 179, "symmetry": "T1", "allowed_in": "neither Raman nor infrared", "gruneisen_parameter": 1.45, "slope_cm-1_per_GPa": 2.1, "kinetic_energy_and_motion": "Al 72%"}, {"frequency_cm-1": 184, "symmetry": "T2", "allowed_in": "Raman and infrared", "gruneisen_parameter": 1.67, "slope_cm-1_per_GPa": 2.5, "kinetic_energy_and_motion": "Al 93%"}, {"frequency_cm-1": 199, "symmetry": "E", "allowed_in": "Raman", "gruneisen_parameter": 1.99, "slope_cm-1_per_GPa": 3.3, "kinetic_energy_and_motion": "Al 92%"}, {"frequency_cm-1": 212, "symmetry": "T2", "allowed_in": "Raman and infrared", "gruneisen_parameter": 2.04, "slope_cm-1_per_GPa": 3.6, "kinetic_energy_and_motion": "Al 77%"}, {"frequency_cm-1": 223, "symmetry": "T1", "allowed_in": "neither Raman nor infrared", "gruneisen_parameter": 1.49, "slope_cm-1_per_GPa": 2.7, "kinetic_energy_and_motion": "Al 60%, Cr 33%"}, {"frequency_cm-1": 238, "symmetry": "T2", "allowed_in": "Raman and infrared", "gruneisen_parameter": 2.21, "slope_cm-1_per_GPa": 4.3, "kinetic_energy_and_motion": "Al 83%, Cr 16%"}, {"frequency_cm-1": 242, "symmetry": "T2", "allowed_in": "Raman and infrared", "gruneisen_parameter": 1.59, "slope_cm-1_per_GPa": 3.2, "kinetic_energy_and_motion": "Al 78%, Cr 15%"}, {"frequency_cm-1": 265, "symmetry": "T1", "allowed_in": "neither Raman nor infrared", "gruneisen_parameter": 1.67, "slope_cm-1_per_GPa": 3.7, "kinetic_energy_and_motion": "Al 84%"}, {"frequency_cm-1": 275, "symmetry": "E", "allowed_in": "Raman", "gruneisen_parameter": 1.22, "slope_cm-1_per_GPa": 2.8, "kinetic_energy_and_motion": "Cr 50%, Si 36%; stretches Al–Si"}, {"frequency_cm-1": 281, "symmetry": "A1", "allowed_in": "Raman", "gruneisen_parameter": 1.62, "slope_cm-1_per_GPa": 3.8, "kinetic_energy_and_motion": "Al 98%"}, {"frequency_cm-1": 290, "symmetry": "A1", "allowed_in": "Raman", "gruneisen_parameter": 2.12, "slope_cm-1_per_GPa": 5.1, "kinetic_energy_and_motion": "Al 94%"}, {"frequency_cm-1": 295, "symmetry": "T2", "allowed_in": "Raman and infrared", "gruneisen_parameter": 1.71, "slope_cm-1_per_GPa": 4.2, "kinetic_energy_and_motion": "Al 95%"}, {"frequency_cm-1": 316, "symmetry": "T1", "allowed_in": "neither Raman nor infrared", "gruneisen_parameter": 1.32, "slope_cm-1_per_GPa": 3.5, "kinetic_energy_and_motion": "Si 43%, Al 37%, Cr 20%; stretches Cr–Si and Al–Si"}, {"frequency_cm-1": 327, "symmetry": "T2", "allowed_in": "Raman and infrared", "gruneisen_parameter": 1.67, "slope_cm-1_per_GPa": 4.5, "kinetic_energy_and_motion": "Cr 40%, Si 31%, Al 29%; stretches Al–Si"}, {"frequency_cm-1": 338, "symmetry": "A1", "allowed_in": "Raman", "gruneisen_parameter": 1.27, "slope_cm-1_per_GPa": 3.6, "kinetic_energy_and_motion": "Cr 78%, Si 15%"}, {"frequency_cm-1": 340, "symmetry": "T2", "allowed_in": "Raman and infrared", "gruneisen_parameter": 1.29, "slope_cm-1_per_GPa": 3.6, "kinetic_energy_and_motion": "Si 42%, Cr 37%, Al 21%; stretches Al–Si"}, {"frequency_cm-1": 364, "symmetry": "E", "allowed_in": "Raman", "gruneisen_parameter": 1.58, "slope_cm-1_per_GPa": 4.8, "kinetic_energy_and_motion": "Cr 47%, Si 47%; stretches Al–Si and Cr–Si"}, {"frequency_cm-1": 410, "symmetry": "T1", "allowed_in": "neither Raman nor infrared", "gruneisen_parameter": 1.56, "slope_cm-1_per_GPa": 5.3, "kinetic_energy_and_motion": "Al 66%, Cr 22%; stretches Al–Si"}, {"frequency_cm-1": 421, "symmetry": "T2", "allowed_in": "Raman and infrared", "gruneisen_parameter": 1.63, "slope_cm-1_per_GPa": 5.7, "kinetic_energy_and_motion": "Al 79%, Cr 21%"}, {"frequency_cm-1": 471, "symmetry": "A1", "allowed_in": "Raman", "gruneisen_parameter": 1.41, "slope_cm-1_per_GPa": 5.5, "kinetic_energy_and_motion": "Si 84%; stretches Cr–Si"}, {"frequency_cm-1": 509, "symmetry": "T2", "allowed_in": "Raman and infrared", "gruneisen_parameter": 1.54, "slope_cm-1_per_GPa": 6.5, "kinetic_energy_and_motion": "Si 68%, Al 25%; stretches Cr–Si and Al–Si"}], "bulk_modulus_GPa": 121}, "ground_state": {"method": "r²SCAN", "program": "dft", "energy_above_hull_meV_per_atom": 29, "magnetic_order": "ferromagnetic"}, "notes_on_the_results": {"notes": ["If it's really a metal, free electrons largely hide the infrared lines.", "A separate calculation of its harmonic spectrum, by frozen waves, found no imaginary mode at its own wavevectors."]}, "run_times": {"this_property": ["r²SCAN relaxation in a fixed cell, 3 runs (21 atoms, 7×7×7 k-mesh, spin-polarised): from 17 s (2 steps) to 31 s (4 steps) on 16 vCPUs (AMD EPYC), summing to 75 s.", "r²SCAN finite-difference Γ-point phonons with their ground state, 3 runs (21 atoms, 7×7×7 k-mesh, spin-polarised): 12 to 15 min each on 16 vCPUs (AMD EPYC), summing to 41 min.", "Together these used 11 vCPU-hours."]}}